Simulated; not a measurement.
{"formula": "MgCdTe2", "space_group": "R3m", "property": "barrier to an ion's migration", "of": {"ion": "Mg", "charge": 2, "mechanism": "vacancy", "path": "the easiest that leads in all three directions"}, "method": {"name": "r²SCAN+rVV10 in a supercell, on paths from nudged elastic bands in the learned potential PET-MAD", "program": "The DFT code, with UPET 0.3.1 and ASE 3.30 for the paths", "known_error": "For doubly charged ions in crystals without moments we have compared only four barriers with measurements, which plain r²SCAN missed by 0.1 to 0.3 eV, three of them too low."}, "notes": ["The barrier is the least energy, above the lowest form of one isolated vacancy, at which the hops that were found join into one network in three directions. The energy to make the vacancy, its binding to other defects, and zero-point motion are left out.", "The supercell has 64 atoms and repeats every 13.0 Å, with the crystal's lattice held. The vacancy is made by removing Mg²⁺, against a uniform background charge, so no polaron goes with it.", "The potential's own figures, the neighbours at the saddle and the size corrections come from structures that the learned potential PET-MAD relaxed and DFT didn't. The potential was trained on r²SCAN, and has no notion of charge.", "Each energy has its own size correction, for the strain between the defect and its periodic copies, which the potential finds in a cell of 256 atoms. By a sum over point charges, the charge's interaction with its copies makes the barrier too high by about 1.0 eV divided by the static permittivity, which wasn't calculated.", "The search follows a limited number of forms and hops, and can miss a lower path.", "Fixed settings of the search for hops, unless a run says otherwise: BFGS relaxes the defect's forms to 0.015 eV/Å or for 150 steps, whichever comes first. Each hop is first relaxed halfway along, in up to 5 of the roomiest ways past the atoms in between. Only hops that may bear on a barrier, and a few more, get a band, by one of those ways. Another way gets one only if its middle lies below that band's top, so a lower way can be missed. A band starts with 5 to 9 images between its ends, and has springs of 1 eV/Å² and the improved tangent. FIRE moves it to 0.3 eV/Å or for 25 steps, and then, with its top image climbing and looser limits for the others, to 0.04 eV/Å or for 80 steps. A band that passes a resting place is split there. A top image that hasn't settled is then moved on its own, by BFGS. A hop is given up if its ends relax to other places, if over 0.12 eV/Å is left on its top image, or if an atom jumps over 2.2 Å between images. In a larger cell BFGS relaxes each form and saddle to 0.01 eV/Å or for 110 steps, with a saddle kept from moving along its band. Any band still running 120 minutes into the search is stopped, and so is any relaxation at 180 minutes.", "Fixed settings of DFT's correction of a hop: it takes up to 10 quasi-Newton steps, which start from the potential's force constants and move no atom over 0.2 Å. They end once the next is predicted to change the energy by under 0.02 eV, or 0.06 after the last that is allowed, and that change is added. A saddle whose first forces reach 0.15 eV/Å (rms) is also tested by a step off it, if any step is left.", "The values leave out spin–orbit coupling.", "The remaining notes are on the crystal's structure and ground state.", "The gap in r²SCAN+rVV10 is typically 20 to 30% too narrow, by our tests.", "With spin–orbit coupling a gap in r²SCAN+rVV10 is usually too narrow, so it needn't be nearer the real one than the gap without."], "caution": "Some of these results are doubtful; see the notes after them.", "structure": {"cell": {"a": 4.585, "c": 22.399}, "sites": [["Mg", "3a", 0, 0, 0], ["Cd", "3a", 0, 0, 0.4986], ["Te", "3a", 0, 0, 0.3725], ["Te", "3a", 0, 0, 0.8755]], "relaxed_in": "r²SCAN+rVV10", "starting_structure": "a calculated one from the Alexandria database"}, "values": {"barrier_in_all_three_directions_by_its_own_sites_alone_eV": 2.05, "hops_calculated_in_DFT": [{"between": "two Mg sites", "length_Å": 7.92, "direction": "along ⟨−1 1 1⟩", "saddle_above_the_lowest_form_eV": 2.05}, {"between": "two Mg sites", "length_Å": 9.15, "direction": "along ⟨2 −2 1⟩", "saddle_above_the_lowest_form_eV": 2.27}], "neighbours_of_the_moving_ion": {"at_the_limiting_saddle": "3 Te at 2.71 Å and 3 Cd at 3.06 to 3.14 Å", "nearest_other_atom_there": "Te at 3.95 Å", "nearest_Te_there_had_they_not_moved": "2.64 to 2.71 Å", "nearest_Te_when_it_is_on_its_lattice_site": "4 at 2.79 Å"}, "size_correction_in_the_barrier_eV": -0.08, "by_the_learned_potential_alone": {"barrier_in_all_three_directions_by_its_own_sites_alone_eV": 2.14, "energies_along_the_limiting_hop_without_size_correction_eV": [0.0, 0.19, 1.12, 1.66, 1.61, 1.81, 2.22, 1.95, 1.49, 1.17, 0.54, 0.0], "limiting_hop_bows_by_Å": 1.7}}, "ground_state": {"method": "r²SCAN+rVV10", "program": "dft", "energy_above_hull_meV_per_atom": 2, "magnetic_order": "none"}, "notes_on_the_results": {"notes": ["Only hops between Mg's own sites were tried, and the limiting one is 7.92 Å long, while Cd has like sites 4.55 Å from them. A path by way of those is probably lower, so this needn't be Mg's real barrier. In three zinc-blende alloys, an ion's barrier by such long hops was 1.7 to 2.3 times that by short ones, at a composition where it had most of the sites.", "For the vacancy and the saddle, DFT's energy is that of a structure which the potential relaxed and DFT didn't, since DFT's forces on it were already small.", "In the potential, and before any correction for the cell's size, the limiting hop has a resting place on the way, 0.60 eV below the saddle.", "On the potential's vacancy and saddle, r²SCAN+rVV10 found forces of 0.04 eV/Å (rms), for which the change from relaxing, under 0.02 eV, was only estimated.", "Of 4 candidate hops, the potential has a finished band for each. With no correction for the cell's size, it has the limiting hop's top at 2.22 eV. The lowest hops that this calculation left to the potential are one of 4.58 Å along a, with its top at 0.90 eV; one of 10.24 Å, at 3.01 eV.", "The easiest path, which crosses the crystal in the ab plane, takes 0.80 eV, by a calculation that rests partly on structures which only the potential relaxed.", "In the supercell the potential has 0.90 eV for the saddle that limits its own easiest path, and on the same structures, with no atom moved, a second potential, PET-OMat, has 0.73 eV."]}, "run_times": {"this_property": ["The learned potential PET-MAD, relaxations and nudged elastic bands for a vacancy's hops, then single points of the smaller cell in PET-OMat (63 atoms, at least 4 paths, minima and saddles relaxed again with 255 atoms): 5.4 min on 16 vCPUs (AMD EPYC).", "The learned potential PET-MAD, finite-difference Hessian to precondition DFT's steps, 3 runs (63 atoms): 41 to 67 s each on 4 vCPUs, summing to 2.5 min.", "r²SCAN+rVV10 single point, 4 runs (63 atoms, 1 k-point, charged cell): 21 to 35 s each on 16 vCPUs (AMD EPYC), summing to 1.9 min.", "Together these used 2.1 vCPU-hours."]}}